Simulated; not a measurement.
{"formula": "C11H10N4", "space_group": "P-1", "property": "electric field gradients and quadrupole couplings", "method": {"name": "r²SCAN+rVV10", "program": "dft", "known_error": "In our tests on 74 crystals, 83 quadrupole couplings of various elements lay typically 10% from the measured ones, and within 25% four times in five, though small ones can be far off."}, "notes": ["The gradients are for atoms at rest. Vzz is the tensor's principal value of largest size. A coupling is the size of eQVzz/h, for the isotope's tabulated quadrupole moment Q (Stone, IAEA, INDC(NDS)-0833, 2021). A site's number counts its element's sites in the structure's order.", "Our tests had no ²H, and no ¹⁴N in a molecule. Where water or a CH₃, NH₃ or NH₄ group turns, a measured coupling is an average, and can be far smaller.", "The remaining notes are on the crystal's structure and ground state.", "In a crystal of molecules, the gap in r²SCAN+rVV10 was typically 35 to 45% narrower than by G₀W₀ in our tests."], "caution": "Some of these results are doubtful; see the notes after them.", "structure": {"cell": {"a": 6.854, "b": 8.152, "c": 8.419, "alpha": 88.44, "beta": 72.32, "gamma": 86.86}, "sites": [["C", "2i", 0.1202, 0.4263, 0.2773], ["C", "2i", 0.2137, 0.9117, 0.3126], ["C", "2i", 0.2481, 0.091, 0.9765], ["C", "2i", 0.2561, 0.9223, 0.0055], ["C", "2i", 0.2517, 0.1435, 0.8181], ["C", "2i", 0.2569, 0.6743, 0.1178], ["C", "2i", 0.2676, 0.0314, 0.6903], ["C", "2i", 0.2745, 0.8061, 0.8781], ["C", "2i", 0.2769, 0.6472, 0.953], ["C", "2i", 0.281, 0.8635, 0.7181], ["C", "2i", 0.2984, 0.4201, 0.4403], ["H", "2i", 0.0137, 0.4038, 0.2094], ["H", "2i", 0.1115, 0.8382, 0.4096], ["H", "2i", 0.143, 0.0344, 0.3126], ["H", "2i", 0.2396, 0.1772, 0.0742], ["H", "2i", 0.2439, 0.2742, 0.7917], ["H", "2i", 0.2701, 0.0783, 0.5681], ["H", "2i", 0.2989, 0.5286, 0.8945], ["H", "2i", 0.2945, 0.7782, 0.6181], ["H", "2i", 0.3604, 0.9196, 0.3369], ["H", "2i", 0.3655, 0.3814, 0.5368], ["N", "2i", 0.1537, 0.337, 0.4003], ["N", "2i", 0.2401, 0.5567, 0.2445], ["N", "2i", 0.2438, 0.8385, 0.1516], ["N", "2i", 0.3566, 0.554, 0.3501]], "relaxed_in": "r²SCAN+rVV10", "starting_structure": "a measured one from the Crystallography Open Database"}, "values": {"sites": {"C1": {"Vzz_1e21_V_per_m2": -2.34, "asymmetry": 0.12}, "C2": {"Vzz_1e21_V_per_m2": 3.83, "asymmetry": 0.04}, "C3": {"Vzz_1e21_V_per_m2": 2.15, "asymmetry": 0.32}, "C4": {"Vzz_1e21_V_per_m2": -2.53, "asymmetry": 0.13}, "C5": {"Vzz_1e21_V_per_m2": 2.37, "asymmetry": 0.22}, "C6": {"Vzz_1e21_V_per_m2": 2.51, "asymmetry": 0.29}, "C7": {"Vzz_1e21_V_per_m2": 2.45, "asymmetry": 0.09}, "C8": {"Vzz_1e21_V_per_m2": 1.96, "asymmetry": 0.39}, "C9": {"Vzz_1e21_V_per_m2": 0.74, "asymmetry": 0.37}, "C10": {"Vzz_1e21_V_per_m2": 2.43, "asymmetry": 0.24}, "C11": {"Vzz_1e21_V_per_m2": -2.15, "asymmetry": 0.66}, "H1": {"Vzz_1e21_V_per_m2": 2.84, "asymmetry": 0.08, "isotope": "2H", "quadrupole_coupling_size_MHz": 0.196, "highest_NQR_line_MHz": 0.151}, "H2": {"Vzz_1e21_V_per_m2": 2.64, "asymmetry": 0.09, "isotope": "2H", "quadrupole_coupling_size_MHz": 0.182, "highest_NQR_line_MHz": 0.141}, "H3": {"Vzz_1e21_V_per_m2": 2.74, "asymmetry": 0.09, "isotope": "2H", "quadrupole_coupling_size_MHz": 0.19, "highest_NQR_line_MHz": 0.146}, "H4": {"Vzz_1e21_V_per_m2": 2.93, "asymmetry": 0.08, "isotope": "2H", "quadrupole_coupling_size_MHz": 0.203, "highest_NQR_line_MHz": 0.156}, "H5": {"Vzz_1e21_V_per_m2": 2.96, "asymmetry": 0.09, "isotope": "2H", "quadrupole_coupling_size_MHz": 0.204, "highest_NQR_line_MHz": 0.158}, "H6": {"Vzz_1e21_V_per_m2": 2.87, "asymmetry": 0.08, "isotope": "2H", "quadrupole_coupling_size_MHz": 0.198, "highest_NQR_line_MHz": 0.153}, "H7": {"Vzz_1e21_V_per_m2": 3.01, "asymmetry": 0.09, "isotope": "2H", "quadrupole_coupling_size_MHz": 0.208, "highest_NQR_line_MHz": 0.161}, "H8": {"Vzz_1e21_V_per_m2": 2.85, "asymmetry": 0.07, "isotope": "2H", "quadrupole_coupling_size_MHz": 0.197, "highest_NQR_line_MHz": 0.151}, "H9": {"Vzz_1e21_V_per_m2": 2.71, "asymmetry": 0.08, "isotope": "2H", "quadrupole_coupling_size_MHz": 0.187, "highest_NQR_line_MHz": 0.144}, "H10": {"Vzz_1e21_V_per_m2": 2.8, "asymmetry": 0.08, "isotope": "2H", "quadrupole_coupling_size_MHz": 0.193, "highest_NQR_line_MHz": 0.149}, "N1": {"Vzz_1e21_V_per_m2": -8.03, "asymmetry": 0.03, "Vzz_axis": "at 51° to its shortest bond (to C)", "isotope": "14N", "quadrupole_coupling_size_MHz": 3.97, "highest_NQR_line_MHz": 3.01}, "N2": {"Vzz_1e21_V_per_m2": -6.52, "asymmetry": 0.52, "Vzz_axis": "at 87° to its shortest bond (to C)", "isotope": "14N", "quadrupole_coupling_size_MHz": 3.22, "highest_NQR_line_MHz": 2.83}, "N3": {"Vzz_1e21_V_per_m2": -7.23, "asymmetry": 0.12, "Vzz_axis": "at 88° to its shortest bond (to C)", "isotope": "14N", "quadrupole_coupling_size_MHz": 3.58, "highest_NQR_line_MHz": 2.78}, "N4": {"Vzz_1e21_V_per_m2": -9.0, "asymmetry": 0.86, "Vzz_axis": "at 32° to its shortest bond (to C)", "isotope": "14N", "quadrupole_coupling_size_MHz": 4.45, "highest_NQR_line_MHz": 4.29}}}, "ground_state": {"method": "r²SCAN+rVV10", "program": "dft", "energy_above_hull_meV_per_atom": 221, "magnetic_order": "none"}, "notes_on_the_results": {"notes": ["By Löwdin's projections, N1's p orbital along the axis of Vzz holds 1.58 electrons, and the two across it 1.17 each on average; N3's p orbital along the axis of Vzz holds 1.51 electrons, and the two across it 1.18 each on average; N4's p orbital along the axis of Vzz holds 1.54 electrons, and the two across it 1.12 each on average. These counts move charge from anions to cations, so they compare only between sites with like neighbours, and to about 0.03 electron. In our tests such counts followed large changes of a gradient, but not always those of about 10%.", "Where the asymmetry is near 1, Vzz's sign and axis say little."]}, "run_times": {"this_property": ["r²SCAN+rVV10 single point with electric field gradients (50 atoms, 90 k-points): 20 s on 16 vCPUs (AMD EPYC).", "r²SCAN+rVV10 single point (50 atoms, 90 k-points): 30 s on 16 vCPUs (AMD EPYC).", "Together these used 13 vCPU-minutes."]}}